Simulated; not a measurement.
{"formula": "Ti6C2O", "space_group": "P4_2/mnm", "property": "dilute substitutional solute", "of": {"solute": "Co"}, "method": {"name": "r²SCAN supercell, relaxed in a fixed cell and corrected for its strain", "program": "dft", "known_error": "In pure non-magnetic metals, plain r²SCAN missed 22 measured heats of solution by 0.13 eV on average and up to 0.5, 32 changes of volume by 0.6 Å³ and up to 3.8, with transition metals' the worst, and 18 bindings with a vacancy by 0.07 eV and up to 0.2, and all three heats at saturation were 0.3 to 0.7 eV too high; no compound was checked."}, "notes": ["One atom of Co took the place of one of C or Ti or O in a supercell of 72 atoms that repeats every 10.0 Å, and the atoms were relaxed in the fixed cell. Each of four unlike sites was calculated.", "An element's sites are numbered in the order in which the structure lists them."], "structure": {"cell": {"a": 4.987, "c": 9.24}, "sites": [["Ti", "4f", 0.2987, 0.2987, 0], ["Ti", "8j", 0.296, 0.296, 0.3355], ["C", "4e", 0, 0, 0.3311], ["O", "2a", 0, 0, 0]], "relaxed_in": "r²SCAN", "starting_structure": "a calculated one from the Open Quantum Materials Database"}, "values": {"replaces": "C", "heat_of_solution_from_its_element_eV": 1.76, "chemical_potential_of_the_replaced_atom_for_that_heat_from_its_element_eV": -2.22, "heat_of_solution_at_saturation_eV": 2.53, "change_of_volume_Å3_per_solute_atom": 10.3}, "ground_state": {"method": "r²SCAN", "program": "dft", "energy_above_hull_meV_per_atom": 4, "magnetic_order": "none"}, "notes_on_the_results": {"notes": ["Its heat of solution on C is 1.76 eV, counted from ferromagnetic fcc Co (space group Fm-3m, lower in r²SCAN than its usual form). That is for the growth of the host that favours the solute most, with a chemical potential, counted from the element at 0 K, of −2.22 eV for C, in equilibrium with solid Ti₃C₂ from Alexandria, solid Ti₃O from our own calculations and solid Ti₆O from the Materials Project. The heat would be 1.97 eV on Ti2, 2.03 eV on Ti1 and 2.17 eV on O, in the growth that favours each. So those differences needn't be site preferences. The Co prefers the site of C to that of Ti2 by 0.30 eV where the host is grown poorest in C or O, and the site of C to that of Ti2 by 0.08 eV where it is poorest in Ti. At saturation the heat on C is 2.53 eV, with chemical potentials, counted from the elements at 0 K, of −0.82 eV for Co and −2.26 eV for C, in equilibrium with elemental Ti, solid Ti₃C₂ from Alexandria and solid TiCo from the Materials Project. That heat depends on how stable solid Ti₃C₂ really is, for which only a predicted structure was used. The higher the heat at saturation, the less dissolves. r²SCAN puts the magnetic metal Co too low in energy beside many of its compounds, so a heat that is counted from it may be some tenths of an eV too high, above all where the solute loses its moment.", "With the Co on C, relaxing moves the nearest atoms: 6 Ti by 0.04 to 0.34 Å outwards. The Co ends 0.42 Å off the site, and as nearest neighbours has 6 Ti at 2.16 to 2.49 Å. By the cell's stress and the host's bulk modulus, each atom of Co would swell the crystal by 10.3 Å³, or 81% of a mean atom's volume. For the fixed cell's strain, 0.05 eV has been taken off its energy there. For a large misfit, larger cells changed the heats by up to 0.2 eV in our three tests, and may change them by more. The Co has next to no moment.", "On Ti2 the Co would change the volume by −3.2 Å³, has a moment of 1.45 μB, and has 2 C at 1.93 to 1.96 Å and 1 O at 2.51 Å. On Ti1 it would change the volume by −2.5 Å³, has a moment of 1.09 μB, and has 2 C at 1.93 Å, 1 Ti at 2.54 Å and 1 O at 2.55 Å. On O it would change the volume by +14.0 Å³, has next to no moment, and has 6 Ti at 2.20 to 2.36 Å.", "No site between the atoms was calculated. Each cell was relaxed again after the Co had been pushed 0.3 Å off its place, so that no symmetry could hold it. That lowered the cell's energy by 0.09 eV for the lone Co on C and 0.03 eV for the lone Co on O, and the results above are for those forms. A lower form may still have been missed. Zero-point motion and the entropy of vibrations are left out."]}, "run_times": {"this_property": ["Choice of a supercell: 2 s on 16 vCPUs (AMD EPYC).", "r²SCAN single point (18 atoms, 576 k-points): 24 s on 4 vCPUs (AMD EPYC 9R45).", "r²SCAN single point, 14 runs: from 18 s (18 atoms, 576 k-points) to 11 min (72 atoms, 144 k-points, spin-polarised) on 16 vCPUs (Intel Xeon), summing to 56 min.", "r²SCAN relaxation in a fixed cell, 24 runs (72 atoms, 16 k-points): from 23 s (4 steps) to 6.2 min (spin-polarised, 7 steps) on 16 vCPUs (Intel Xeon), summing to 64 min.", "Together these used 32 vCPU-hours.", "Its runs, timed or not, include those on the perfect crystal, but not any shared ones behind its elements' energies and its competing phases."]}}